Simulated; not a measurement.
{"formula": "Cr(Se2O5)(HSeO3)", "space_group": "Pnma", "property": "phonon spectrum", "method": {"name": "harmonic phonons by finite displacements in r²SCAN+U", "program": "Our DFT code for the forces and phonopy 4.13 for the interpolation, with our own scripts for the force constants and sums", "known_error": "In our tests of r²SCAN, 11 of 136 crystals with a measured structure had an imaginary mode, and in 7 crystals whose lowest mode was at 20i to 73i cm⁻¹, VASP's lay within 9 cm⁻¹ of it."}, "notes": ["The LO–TO splitting is from Born charges and ε∞ found by perturbation theory in our DFT code with PBEsol+U, on the crystal as relaxed in PBEsol+U, with a U of 2.8 eV on Cr, so the longitudinal modes and the highest frequency are less sure than the rest.", "The optical frequencies at Γ are without the shift of the longitudinal modes.", "The zone's boundary is listed only where a wave doubles the cell.", "A negative frequency is an imaginary one.", "Wavevectors q are in the reciprocal axes of the conventional cell.", "The remaining notes are on the crystal's structure and ground state.", "In our tests on oxides, the gap in r²SCAN with a U missed measured ones by 0.5 eV on average, and was about as often too wide as too narrow.", "r²SCAN+U can choose the wrong magnetic order, or give one to a crystal that really has none."], "caution": "Some of these results are doubtful; see the notes after them.", "values": {"has_imaginary_modes": null, "highest_frequency_cm-1": 3655, "optical_frequencies_at_gamma_cm-1": [6, 32, 49, 58, 65, 68, 69, 71, 72, 78, 80, 85, 86, 92, 94, 97, 101, 102, 105, 111, 114, 114, 118, 122, 123, 125, 133, 135, 136, 143, 146, 147, 148, 149, 151, 159, 159, 160, 165, 166, 169, 175, 178, 185, 188, 190, 192, 195, 205, 208, 223, 231, 233, 237, 239, 241, 242, 251, 253, 258, 262, 267, 280, 283, 285, 286, 291, 292, 295, 295, 302, 306, 306, 317, 320, 326, 329, 331, 332, 333, 342, 344, 349, 350, 375, 417, 419, 431, 445, 455, 457, 460, 471, 475, 488, 490, 504, 507, 507, 512, 513, 514, 519, 520, 530, 532, 533, 543, 553, 554, 559, 566, 577, 594, 607, 611, 637, 638, 640, 643, 645, 716, 717, 745, 752, 756, 759, 762, 772, 775, 804, 806, 815, 817, 821, 847, 848, 854, 854, 854, 854, 861, 863, 867, 868, 1041, 1043, 1047, 1048, 3648, 3648, 3651, 3652], "highest_longitudinal_frequency_at_gamma_cm-1": 3655, "frequencies_at_zone_boundary_cm-1": {"q = (1/2, 0, 1/2)": [-9, -9, 33, 33, 56, 56, 62, 62, 67, 67, 73, 73, 78, 78, 86, 86, 86, 86, 95, 95, 101, 101, 102, 102, 122, 122, 122, 122, 124, 124, 135, 135, 136, 136, 140, 140, 154, 154, 166, 166, 169, 169, 171, 171, 175, 175, 183, 183, 193, 193, 207, 207, 219, 219, 228, 228, 235, 235, 236, 236, 253, 253, 264, 264, 268, 268, 285, 285, 292, 292, 292, 292, 296, 296, 312, 312, 318, 318, 321, 321, 334, 334, 342, 342, 343, 343, 363, 363, 415, 415, 440, 440, 456, 456, 465, 465, 479, 479, 499, 499, 506, 506, 513, 513, 520, 520, 526, 526, 532, 532, 547, 547, 549, 549, 582, 582, 608, 608, 613, 613, 646, 646, 647, 647, 717, 717, 750, 750, 755, 755, 759, 759, 810, 810, 815, 815, 831, 831, 840, 840, 852, 852, 857, 857, 866, 866, 867, 867, 1047, 1047, 1048, 1048, 3650, 3650, 3651, 3651], "q = (0, 0, 1/2)": [6, 6, 51, 51, 52, 52, 58, 58, 61, 61, 68, 68, 74, 74, 91, 91, 91, 91, 101, 101, 107, 107, 110, 110, 115, 115, 119, 119, 130, 130, 135, 135, 136, 136, 137, 137, 151, 151, 164, 164, 170, 170, 172, 172, 174, 174, 176, 176, 199, 199, 207, 207, 211, 211, 215, 215, 236, 236, 252, 252, 259, 259, 261, 261, 267, 267, 275, 275, 290, 290, 292, 292, 311, 311, 314, 314, 323, 323, 324, 324, 327, 327, 334, 334, 344, 344, 364, 364, 417, 417, 451, 451, 458, 458, 460, 460, 473, 473, 486, 486, 515, 515, 518, 518, 525, 525, 528, 528, 529, 529, 545, 545, 562, 562, 572, 572, 603, 603, 618, 618, 641, 641, 654, 654, 716, 716, 746, 746, 766, 766, 768, 768, 801, 801, 818, 818, 821, 821, 838, 838, 856, 856, 858, 858, 865, 865, 867, 867, 1046, 1046, 1050, 1050, 3649, 3649, 3653, 3653], "q = (0, 1/2, 0)": [18, 18, 22, 22, 46, 46, 63, 63, 64, 64, 76, 76, 82, 82, 83, 83, 86, 86, 94, 94, 106, 106, 114, 114, 123, 123, 125, 125, 130, 130, 137, 137, 137, 137, 145, 145, 154, 154, 156, 156, 159, 159, 171, 171, 177, 177, 186, 186, 201, 201, 206, 206, 221, 221, 225, 225, 233, 233, 237, 237, 265, 265, 270, 270, 272, 272, 275, 275, 280, 280, 294, 294, 305, 305, 310, 310, 312, 312, 314, 314, 340, 340, 348, 348, 348, 348, 374, 374, 439, 439, 440, 440, 445, 445, 454, 454, 484, 484, 501, 501, 509, 509, 511, 511, 525, 525, 531, 531, 540, 540, 542, 542, 560, 560, 560, 560, 606, 606, 639, 639, 642, 642, 644, 644, 730, 730, 754, 754, 760, 760, 774, 774, 799, 799, 812, 812, 819, 819, 850, 850, 855, 855, 855, 855, 862, 862, 868, 868, 1042, 1042, 1048, 1048, 3648, 3648, 3651, 3651], "q = (1/2, 0, 0)": [24, 24, 48, 48, 50, 50, 58, 58, 68, 68, 71, 71, 79, 79, 83, 83, 85, 85, 98, 98, 105, 105, 106, 106, 118, 118, 119, 119, 121, 121, 134, 134, 141, 141, 145, 145, 150, 150, 161, 161, 164, 164, 175, 175, 180, 180, 184, 184, 194, 194, 209, 209, 211, 211, 220, 220, 243, 243, 248, 248, 260, 260, 263, 263, 265, 265, 270, 270, 284, 284, 300, 300, 310, 310, 312, 312, 319, 319, 324, 324, 325, 325, 340, 340, 350, 350, 356, 356, 418, 418, 448, 448, 459, 459, 465, 465, 473, 473, 487, 487, 515, 515, 520, 520, 524, 524, 527, 527, 530, 530, 552, 552, 560, 560, 574, 574, 601, 601, 620, 620, 640, 640, 643, 643, 716, 716, 749, 749, 761, 761, 763, 763, 810, 810, 818, 818, 828, 828, 841, 841, 855, 855, 859, 859, 864, 864, 865, 865, 1044, 1044, 1046, 1046, 3649, 3649, 3651, 3651], "q = (0, 1/2, 1/2)": [31, 31, 43, 43, 55, 55, 58, 58, 64, 64, 65, 65, 75, 75, 85, 85, 95, 95, 103, 103, 105, 105, 106, 106, 122, 122, 123, 123, 126, 126, 130, 130, 135, 135, 138, 138, 148, 148, 161, 161, 169, 169, 171, 171, 177, 177, 178, 178, 203, 203, 213, 213, 214, 214, 215, 215, 233, 233, 238, 238, 261, 261, 262, 262, 278, 278, 285, 285, 286, 286, 291, 291, 302, 302, 308, 308, 319, 319, 324, 324, 327, 327, 338, 338, 348, 348, 360, 360, 436, 436, 440, 440, 453, 453, 467, 467, 475, 475, 482, 482, 516, 516, 519, 519, 530, 530, 530, 530, 537, 537, 538, 538, 557, 557, 564, 564, 604, 604, 625, 625, 641, 641, 651, 651, 732, 732, 735, 735, 766, 766, 768, 768, 799, 799, 818, 818, 823, 823, 836, 836, 856, 856, 858, 858, 866, 866, 867, 867, 1046, 1046, 1049, 1049, 3649, 3649, 3652, 3652], "q = (1/2, 1/2, 1/2)": [35, 35, 35, 35, 57, 57, 57, 57, 72, 72, 72, 72, 76, 76, 76, 76, 90, 90, 90, 90, 105, 105, 105, 105, 120, 120, 120, 120, 132, 132, 132, 132, 139, 139, 139, 139, 156, 156, 156, 156, 169, 169, 169, 169, 180, 180, 180, 180, 207, 207, 207, 207, 225, 225, 225, 225, 229, 229, 229, 229, 263, 263, 263, 263, 277, 277, 277, 277, 289, 289, 289, 289, 302, 302, 302, 302, 323, 323, 323, 323, 331, 331, 331, 331, 358, 358, 358, 358, 438, 438, 438, 438, 451, 451, 451, 451, 491, 491, 491, 491, 511, 511, 511, 511, 528, 528, 528, 528, 537, 537, 537, 537, 561, 561, 561, 561, 615, 615, 615, 615, 645, 645, 645, 645, 734, 734, 734, 734, 757, 757, 757, 757, 812, 812, 812, 812, 835, 835, 835, 835, 855, 855, 855, 855, 867, 867, 867, 867, 1048, 1048, 1048, 1048, 3650, 3650, 3650, 3650], "q = (1/2, 1/2, 0)": [42, 42, 42, 42, 53, 53, 53, 53, 72, 72, 72, 72, 78, 78, 78, 78, 91, 91, 91, 91, 107, 107, 107, 107, 118, 118, 118, 118, 131, 131, 131, 131, 140, 140, 140, 140, 153, 153, 153, 153, 173, 173, 173, 173, 180, 180, 180, 180, 209, 209, 209, 209, 215, 215, 215, 215, 241, 241, 241, 241, 263, 263, 263, 263, 277, 277, 277, 277, 287, 287, 287, 287, 298, 298, 298, 298, 325, 325, 325, 325, 339, 339, 339, 339, 351, 351, 351, 351, 439, 439, 439, 439, 458, 458, 458, 458, 481, 481, 481, 481, 519, 519, 519, 519, 528, 528, 528, 528, 540, 540, 540, 540, 560, 560, 560, 560, 616, 616, 616, 616, 642, 642, 642, 642, 735, 735, 735, 735, 762, 762, 762, 762, 814, 814, 814, 814, 833, 833, 833, 833, 857, 857, 857, 857, 865, 865, 865, 865, 1045, 1045, 1045, 1045, 3650, 3650, 3650, 3650]}, "dispersion_cm-1": {"(ζ, 0, 0)": {"ζ = 0": [0, 0, 0, 6, 32, 49, 58, 65, 68, 69, 72, 73, 78, 80, 85, 86, 92, "…", 1048, 3648, 3651, 3651, 3652], "ζ = 1/4*": [10, 18, 29, 32, 44, 52, 58, 64, 68, 68, 70, 74, 77, 79, 79, "…", 1047, 3648, 3651, 3651, 3652], "ζ = 1/2": [24, 24, 48, 48, 50, 50, 58, 58, 69, 69, 71, 71, 79, 79, 83, 83, 85, 85, 98, 98, 105, 105, 106, 106, 118, 118, 119, 119, 121, 121, "…", 865, 865, 1044, 1044, 1046, 1046, 3649, 3649, 3651, 3651]}, "(0, ζ, 0)": {"ζ = 0": [0, 0, 0, 6, 37, 49, 58, 65, 68, 69, 71, 72, 78, 80, 85, 86, 92, "…", 1048, 3648, 3648, 3651, 3652], "ζ = 1/4*": [7, 16, 16, 28, 31, 52, 53, 63, 68, 72, 72, 76, 78, 83, 83, "…", 1048, 3648, 3648, 3651, 3652], "ζ = 1/2": [18, 18, 22, 22, 46, 46, 63, 63, 64, 64, 76, 76, 82, 82, 83, 83, 86, 86, 94, 94, 106, 106, 114, 114, 123, 123, 125, 125, 130, 130, "…", 868, 868, 1042, 1042, 1048, 1048, 3648, 3648, 3651, 3651]}, "(0, 0, ζ)": {"ζ = 0": [0, 0, 0, 6, 32, 49, 58, 65, 68, 69, 71, 72, 78, 80, 85, 86, 93, "…", 1054, 3648, 3648, 3652, 3655], "ζ = 1/4*": [7, 13, 29, 33, 35, 51, 54, 65, 67, 69, 69, 72, 79, 79, 84, "…", 1053, 3648, 3648, 3652, 3654], "ζ = 1/2": [6, 6, 51, 51, 52, 52, 58, 58, 61, 61, 68, 68, 74, 74, 91, 91, 91, 91, 101, 101, 107, 107, 110, 110, 115, 115, 119, 119, 130, 130, "…", 867, 867, 1046, 1046, 1050, 1050, 3649, 3649, 3653, 3653]}}, "density_of_states": {"bin_width_cm-1": 200, "percent_of_modes": [31, 25, 18, 10, 10, 3, 0, 0, 0, 0, 0, 0, 0, 0, 0, 0, 0, 0, 3], "percent_imaginary": 0.1}, "mean_frequency_cm-1": null, "zero_point_energy_meV_per_atom": null, "vibrational_entropy_J_per_K_mol_atoms": null, "isochoric_heat_capacity_J_per_K_mol_atoms": null}, "structure": {"cell": {"a": 8.852, "b": 11.273, "c": 7.598}, "sites": [["Cr", "4a", 0, 0, 0], ["H", "4c", 0.134, 0.25, 0.4469], ["Se", "4c", 0.4869, 0.25, 0.3046], ["Se", "8d", 0.2206, 0.6074, 0.2931], ["O", "4c", 0.0258, 0.25, 0.4236], ["O", "4c", 0.1852, 0.25, 0.7797], ["O", "8d", 0.0951, 0.1348, 0.1282], ["O", "8d", 0.1176, 0.0308, 0.7836], ["O", "8d", 0.1665, 0.6031, 0.0811]], "relaxed_in": "r²SCAN+U (U = 1 eV on Cr)", "starting_structure": "a calculated one from the Materials Project"}, "ground_state": {"method": "r²SCAN+U", "program": "our DFT code", "energy_above_hull_meV_per_atom": 8, "magnetic_order": "antiferromagnetic"}, "notes_on_the_results": {"notes": ["The force constants are from frozen waves at 8 distinct wavevectors, on a superlattice that is at least 15 Å across. One more wave was calculated, where the interpolation was imaginary.", "It isn't settled whether any mode is imaginary. The lowest calculated mode is 13i cm⁻¹ at q = (1/3, 0, 1/3). That mode's stiffness is within the calculation's noise of zero. It has 39% of its kinetic energy on Se, 38% on O and 14% on Cr. H moves furthest.", "The sums over the modes don't count as values, since they need every mode to be real, which is in doubt. With every imaginary mode taken as a real one of the same size, the sums over the zone give a mean frequency of 474 cm⁻¹, a zero-point energy of 88.1 meV per atom, and at 298 K an entropy of 20.7 and a heat capacity of 17.7 J/(K·mol of atoms). The lowest gap in the spectrum runs from 375 to 415 cm⁻¹.", "The forces are those of its calculated antiferromagnetic order at 0 K.", "The dispersion's lines are in the reciprocal axes of the conventional cell, and run from Γ up to the wave that doubles the primitive cell. A point with * is interpolated, which is least sure for the lowest branches, and can make a real mode imaginary. At ζ = 0 the longitudinal modes have their shift for that direction. Here the interpolation may well make the lowest modes too soft. Only the lowest and the highest modes are listed, and … stands for the rest.", "The remaining notes are on the crystal's structure and ground state.", "The crystal lies 8 meV per atom above another structure of this formula, one from the Materials Project in space group P2_1/c."]}, "run_times": {"this_property": ["Our DFT code, r²SCAN+U single point, 283 runs (spin-polarised): from 40 s (52 atoms, 32 k-points) to 12 min (156 atoms, 8 k-points) on 16 vCPUs, summing to 19 h.", "Our DFT code, PBEsol+U single point, 2 runs (52 atoms, spin-polarised): 21 s (18 k-points) and 30 s (72 k-points) on 16 vCPUs.", "Our DFT code, PBEsol+U relaxation (52 atoms, 18 k-points, spin-polarised, 9 steps): 63 s on 16 vCPUs (Intel Xeon).", "Our DFT code, PBEsol+U single point with band energies, 2 runs (52 atoms, 72 k-points, spin-polarised): 74 s (bands at 20 k-points) and 2.6 min (bands at 59 k-points) on 16 vCPUs (Intel Xeon).", "Our DFT code, PBEsol+U DFPT permittivity and Born charges with their ground state (52 atoms, 24 k-points, further k-points of its own for the field's response, spin-polarised): 5.9 min on 16 vCPUs (Intel Xeon).", "phonopy, phonon spectrum and thermal properties from given force constants (52 atoms): 11 s on 4 vCPUs (AMD EPYC).", "phonopy, phonon density of states from given force constants (52 atoms): 5 s on 4 vCPUs (Intel Xeon).", "phonopy, phonon dispersion from given force constants (52 atoms): 3 s on 4 vCPUs (Intel Xeon).", "Together these used 315 vCPU-hours."]}}